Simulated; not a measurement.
{"formula": "Hf2(AsO4)2(SO4)", "space_group": "Cc", "property": "second-order optical susceptibility", "method": {"name": "r²SCAN perturbation theory to third order, for the electrons at low frequency with the ions held", "program": "The DFT code, with our own scripts for the figures over directions", "known_error": "In our tests on 17 crystals with gaps over 1.5 eV in r²SCAN, a main entry was typically 15% from the one measured with infrared light and at worst 3 times it, in NaNO₂, and small entries were far rougher."}, "notes": ["The response has local fields but no excitons, and keeps r²SCAN's own gap, which is about 5.6 eV on its k-mesh, though a mesh can miss the band edges.", "d is half of χ⁽²⁾, in Voigt's notation with x along a, y along b and z normal to both. Symmetry, and Kleinman's at low frequency, gives the entries that aren't listed, and all change sign in the inverted crystal.", "A powder's d is Kurtz and Perry's root mean square over orientations, which ignores phase matching. The largest d is a size, without its sign.", "Miller's ratio is the powder's d over the cube of the mean linear susceptibility.", "The values leave out spin–orbit coupling.", "The remaining notes are on the crystal's structure and ground state.", "The gap in r²SCAN is typically 20 to 30% too narrow, by our tests."], "caution": "Some of these results are doubtful; see the notes after them.", "values": {"powder_d_pm_per_V": 0.19, "largest_d_with_pump_and_harmonic_polarised_alike_pm_per_V": 0.4, "light_polarised_for_that_d": "at θ = 60° from z and φ = 0° from x", "d_pm_per_V": {"d11": 0.29, "d12": -0.18, "d13": 0.13, "d31": 0.11, "d32": -0.09, "d33": 0.02}, "refractive_indices_for_light_polarised": {"at θ = 16° from z and φ = 0° from x": 1.65, "along b": 1.677, "at θ = 74° from z and φ = 180° from x": 1.677}, "miller_ratio_pm_per_V": 0.034}, "structure": {"cell": {"a": 15.705, "b": 9.029, "c": 9.437, "beta": 124.31}, "sites": [["Hf", "4a", 0, 0.2501, 0], ["Hf", "4a", 0.2172, 0.2498, 0.6451], ["As", "4a", 0.1126, 0.037, 0.8248], ["As", "4a", 0.4696, 0.1077, 0.8232], ["S", "4a", 0.248, 0.3883, 0.3173], ["O", "4a", 0.039, 0.0668, 0.1501], ["O", "4a", 0.0359, 0.1429, 0.8518], ["O", "4a", 0.0721, 0.3274, 0.5059], ["O", "4a", 0.1608, 0.3192, 0.1597], ["O", "4a", 0.1929, 0.1435, 0.8051], ["O", "4a", 0.1862, 0.072, 0.4962], ["O", "4a", 0.2365, 0.3737, 0.4604], ["O", "4a", 0.2557, 0.4541, 0.7874], ["O", "4a", 0.3435, 0.3135, 0.3593], ["O", "4a", 0.369, 0.2072, 0.7838], ["O", "4a", 0.4558, 0.0724, 0.3436], ["O", "4a", 0.4836, 0.1273, 0.6616]], "relaxed_in": "r²SCAN", "starting_structure": "a guess, made by putting other elements into another crystal's structure, and relaxing or resizing it with learned potentials"}, "ground_state": {"method": "r²SCAN", "program": "dft", "energy_above_hull_meV_per_atom": 0, "magnetic_order": "none"}, "notes_on_the_results": {"notes": ["A polar vibration, at 21i cm⁻¹, is too near zero to tell whether the crystal would distort."]}, "run_times": {"this_property": ["r²SCAN DFPT Raman tensors and χ⁽²⁾ with their ground state (34 atoms, 2×2×2 k-mesh, further k-points of its own for the field's response): 5.3 min on 16 vCPUs (Intel Xeon)."]}}